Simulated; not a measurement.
{"formula": "Ag3Au5", "space_group": "Cmmm", "property": "relaxed structure and formation energy", "method": {"name": "r²SCAN", "program": "dft", "known_error": "On alloys and other crystals with few anions or none in our tests, it missed measured formation enthalpies by 0.05 eV per atom and volumes by 1.5% on average. Its competing phases and elements may have used any of our builds. Put on one zero, their energies agreed within 0.13 meV per atom in nine of ten, but about one magnetic run in fifty ended in another state."}, "notes": ["A learned potential took the relaxation's first steps, and DFT finished it. No distortion of lower symmetry was looked for, except any that an order of spins or orbitals brings, so the crystal may be unstable against one.", "The values with spin–orbit coupling rest on a further run, with no atom moved. All the others leave it out.", "The hull is built from a list of measured and predicted phases of these elements, in the same method. Most of those were relaxed by a learned potential and then loosely by DFT, which in a few left the potential's cell as it was.", "In our tests the cohesive energies of 22 transition metals missed by 0.4 eV per atom on average, and a compound carries its elements' errors in proportion.", "The states at the Fermi level are averaged over about 0.1 eV.", "A label such as Ag1 counts that element's sites, in the structure's order.", "The formation energy is relative to fcc Ag and fcc Au.", "Our list of phases has no other structure of this formula, so none was compared."], "values": {"formation_energy_eV_per_atom": -0.068, "energy_above_hull_meV_per_atom": 1, "cohesive_energy_eV_per_atom": 3.28, "band_gap_eV": 0.0, "states_at_fermi_level_per_eV_per_atom": 0.25, "unenhanced_sommerfeld_coefficient_mJ_per_K2_per_mol_of_atoms": 0.59, "density_g_per_cm3": 15.61, "volume_Å3_per_atom": 17.39, "magnetic_order": "none", "formation_energy_with_spin_orbit_eV_per_atom": -0.066, "band_gap_with_spin_orbit_eV": 0.0, "states_at_fermi_level_with_spin_orbit_per_eV_per_atom": 0.25, "dimensions_of_bonding": 3, "is_polar": false, "nearest_neighbours_Å": {"Ag–Ag": 2.9, "Ag–Au": 2.9, "Au–Au": 2.9}, "neighbours": {"Ag1": "4 Ag at 2.90 Å and 8 Au at 2.91 Å [cuboctahedron]", "Ag2": "10 Au (2 at 2.90, 2 at 2.91 and 6 at 2.92 Å) and 2 Ag at 2.90 Å [cuboctahedron]", "Au1": "8 Au (4 at 2.91 and 4 at 2.92 Å) and 4 Ag at 2.91 Å [cuboctahedron]", "Au2": "6 Au (4 at 2.90 and 2 at 2.91 Å) and 6 Ag (2 at 2.91 and 4 at 2.92 Å) [cuboctahedron]", "Au3": "6 Ag (2 at 2.90, 2 at 2.91 and 2 at 2.92 Å) and 6 Au (4 at 2.90 and 2 at 2.92 Å) [cuboctahedron]"}, "lowest_mixture_of_other_formulas": [{"formula": "Ag2Au3", "space_group": "P4/m", "share_of_atoms": 0.833, "formation_energy_eV_per_atom": -0.071, "structure_is_from": "OQMD"}, {"formula": "AgAu3", "space_group": "Pm-3m", "share_of_atoms": 0.167, "formation_energy_eV_per_atom": -0.06, "structure_is_from": "the Materials Project"}], "energy_above_that_mixture_meV_per_atom": 1}, "structure": {"cell": {"a": 8.173, "b": 8.263, "c": 4.121}, "sites": [["Ag", "2a", 0, 0, 0], ["Ag", "4h", 0.2491, 0, 0.5], ["Au", "2b", 0.5, 0, 0], ["Au", "4e", 0.25, 0.25, 0], ["Au", "4j", 0, 0.2492, 0.5]], "relaxed_in": "r²SCAN", "before_relaxation": {"source": "a calculated one from the Alexandria database", "space_group": "Cmmm", "cell": {"a": 8.381, "b": 8.471, "c": 4.045}, "sites": [["Ag", "2a", 0, 0, 0], ["Ag", "4h", 0.249, 0, 0.5], ["Au", "2b", 0.5, 0, 0], ["Au", "4e", 0.25, 0.25, 0], ["Au", "4j", 0, 0.2493, 0.5]]}}, "notes_on_the_results": {"notes": ["The relaxed crystal is itself among the listed phases, one from Alexandria.", "No lower state came from starting with parallel spins.", "Its electrons could fill whole bands, but these overlap the next by at least 1.14 eV."]}, "run_times": {"relaxation_and_ground_state": ["The learned potential PET-MAD, first guess at the structure, which DFT may not use (8 atoms): 12 s on 4 vCPUs (Intel Xeon).", "r²SCAN single point, 5 runs (8 atoms): from 19 s (216 k-points, light settings) to 39 s (576 k-points) on 4 vCPUs (Intel Xeon), summing to 2.2 min.", "r²SCAN relaxation, 2 runs (8 atoms, 6 steps): 13 s (300 k-points) and 15 s (576 k-points) on 4 vCPUs (AMD EPYC 9R45).", "r²SCAN single point with band energies (8 atoms, 300 k-points, bands at 240 k-points): 16 s on 4 vCPUs (Intel Xeon 6975P-C).", "r²SCAN single point with density of states (8 atoms, 128 k-points, 1,024-point k-mesh for the density of states): 37 s on 4 vCPUs (AMD EPYC 7R43).", "r²SCAN+SOC single point with density of states (8 atoms, 128 k-points, 1,024-point k-mesh for the density of states): 27 s on 16 vCPUs (AMD EPYC).", "Together these used 22 vCPU-minutes."]}}